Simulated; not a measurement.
{"material": "amorphous Si₃₁Ge₂₀Te₄₉", "nominal_atomic_percent": {"Ge": 20.0, "Si": 31.0, "Te": 49.0}, "how_its_cells_were_made": "A learned potential (a NEP) cooled 6 melts of about 100 atoms (starting temperature 1200 K) at 0.7 K/ps, under 0.3 GPa, and another, PET-MAD, annealed them. VASP, in r²SCAN+rVV10 without spin, then relaxed each glass's atoms and volume at 0 K. The melts were cooled under a load, which was chosen to bring six trial glasses near their measured densities. So fast a quench leaves more disorder than a real glass has, and the composition may really crystallise or unmix.", "cell": "Number 5 of 6. One cell's values scatter about the glass's.", "atoms_in_the_cell": {"Ge": 20, "Si": 31, "Te": 49}, "structure": {"method": "A learned potential's quench, last relaxed in r²SCAN+rVV10 by our DFT code.", "cubic_cell_side_angstrom": 14.774, "positions_angstrom": {"Ge": [[6.74, 13.57, 8.82], [1.43, 5.88, 11.46], [13.92, 8.56, 11.52], [9.83, 3.83, 14.6], [9.36, 2.64, 10.96], [10.01, 2.37, 3.19], [9.51, 5.69, 1.51], [11.42, 2.47, 1.19], [5.16, 5.9, 13.21], [13.15, 1.3, 11.41], [9.92, 11.69, 6.71], [9.26, 8.14, 8.05], [11.62, 11.68, 13.19], [13.32, 9.11, 4.4], [10.12, 6.56, 11.3], [10.6, 4.34, 12.32], [3.94, 11.93, 7.13], [12.98, 3.78, 12.03], [2.33, 2.32, 7.68], [5.12, 14.61, 13.7]], "Si": [[7.62, 2.9, 14.31], [0.19, 12.78, 2.76], [0.17, 0.93, 0.75], [13.6, 14.58, 7.72], [6.47, 2.81, 1.55], [7.42, 0.63, 13.87], [3.25, 2.69, 14.12], [7.24, 6.58, 1.74], [5.5, 10.31, 9.58], [4.45, 6.9, 11.15], [6.25, 7.5, 14.61], [3.34, 5.0, 14.51], [5.58, 2.49, 5.71], [14.38, 3.88, 13.95], [12.09, 0.39, 9.4], [7.86, 1.34, 2.74], [8.18, 8.06, 11.32], [1.95, 9.87, 4.61], [13.45, 11.69, 10.01], [11.39, 13.65, 4.19], [6.36, 3.9, 12.64], [3.13, 11.83, 4.87], [5.89, 4.84, 2.58], [13.3, 3.96, 1.27], [13.3, 6.29, 1.85], [12.66, 0.44, 0.71], [6.2, 8.08, 10.08], [1.15, 5.57, 13.83], [12.68, 13.36, 2.22], [5.13, 9.39, 2.88], [1.02, 2.05, 13.71]], "Te": [[2.28, 4.62, 6.24], [3.42, 5.28, 2.22], [10.33, 9.11, 5.92], [10.19, 4.84, 3.88], [9.18, 9.93, 9.94], [5.83, 2.58, 8.13], [7.52, 8.58, 3.25], [14.03, 5.31, 10.16], [1.42, 13.69, 4.81], [8.3, 0.3, 11.52], [8.51, 14.24, 1.1], [6.48, 11.09, 7.31], [1.49, 13.59, 0.77], [12.64, 12.6, 6.16], [9.3, 12.31, 4.12], [11.85, 11.28, 1.1], [6.78, 7.2, 7.8], [3.37, 4.95, 9.98], [3.79, 8.18, 4.64], [11.36, 1.23, 5.04], [11.73, 14.55, 13.23], [3.08, 2.31, 5.02], [0.49, 13.09, 8.88], [11.68, 7.94, 12.87], [10.33, 2.03, 8.61], [11.15, 7.69, 1.69], [12.98, 9.41, 9.14], [0.53, 10.24, 2.47], [5.03, 11.91, 3.19], [0.37, 9.39, 6.45], [14.48, 1.95, 6.84], [4.37, 1.33, 1.24], [4.33, 9.0, 0.51], [3.07, 10.12, 8.82], [0.93, 0.8, 11.53], [0.16, 7.53, 0.24], [5.99, 12.23, 11.13], [14.22, 11.29, 12.41], [2.38, 8.33, 11.68], [4.3, 14.37, 7.9], [0.23, 2.64, 2.66], [7.48, 4.41, 10.49], [6.74, 0.41, 4.8], [14.23, 6.61, 4.15], [7.98, 9.05, 13.61], [11.17, 12.89, 10.0], [10.74, 6.14, 8.8], [6.38, 4.77, 5.03], [4.6, 2.0, 12.05]]}}, "density": {"method": "The volume that VASP's r²SCAN+rVV10 gave after the learned potential's quench.", "known_error": "It was about 4% under the measured density in 32 chalcogenide glasses and films.", "g_per_cm3": 4.42}, "thermal_conductivity": {"method": "Calculated by the harmonic theory of Allen and Feldman, in r²SCAN+rVV10 without spin, by our plane-wave PAW DFT code. That relaxed the cell's atoms again at its volume, to 0.003 eV/Å, and found its force constants by perturbation theory, at 300 eV and Γ. They were interpolated to 4×4×4 wavevectors, with the long-ranged forces of the Born charges. A mode's diffusivity sums its couplings to the others by the heat flux, and we gave that sum's delta function a Gaussian's standard deviation of 0.41 meV, which is four spacings of the lower half of the modes. The modes have Bose–Einstein statistics, and the structure is frozen at every temperature. Anharmonicity, the long free paths of sound waves, any electrons' heat and a film's interfaces are left out.", "known_error": "It usually reads low, and it failed its check on changes. For about 35 chalcogenide glasses and films at room temperature, it gave a median of about 0.75 of the measured value, and 0.6 to 1.15 for eight in ten. Most bulk selenides read about 0.7, as did Ge₂Sb₂Te₅, the best-measured film, while one laboratory's films and two Te-rich glasses mostly read high. It followed the changes among bulk Ge–Ga–Se glasses, but among like tellurides it did worse than assuming none. Other temperatures are unchecked, and many such glasses soften or crystallise below 600 K.", "at_300_k_w_per_m_k": 0.125, "along_x_y_and_z_at_300_k_w_per_m_k": [0.144, 0.112, 0.119], "by_temperature_w_per_m_k": {"100 K": 0.112, "150 K": 0.119, "200 K": 0.122, "250 K": 0.124, "300 K": 0.125, "400 K": 0.126, "500 K": 0.127, "600 K": 0.127}}, "dielectric_response": {"method": "Perturbation theory in r²SCAN+rVV10 by our DFT code, on one shifted k-point, with the ions' part from the harmonic modes at Γ. One soft mode can dominate that part in a cell.", "known_error": "These weren't checked against measurements, and defect levels in a quenched cell's gap can inflate them. In 99 chalcogenide cells the electronic constant was a median 6% above that of a method in VASP, and the static one 9%. In this cell, the program warned that the k-points may be too few for this response.", "electronic_dielectric_constant": 10.5, "static_dielectric_constant": 14.3, "mean_born_charges_e": {"Ge": 1.28, "Si": 1.02, "Te": -1.17}}, "run_times": ["r²SCAN+rVV10 relaxation, perturbation theory with a field and Allen–Feldman sums in our DFT code (100 atoms): 1,020 s on 16 vCPUs (AMD EPYC)."]}